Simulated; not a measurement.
{"formula": "Ba2LuSbO6", "space_group": "Fm-3m", "property": "spin–orbit splittings at the band edges", "method": {"name": "r²SCAN with spin–orbit coupling", "program": "dft", "known_error": "In our tests on 11 semiconductors with no atom heavier than tellurium, r²SCAN's split-off energies were typically 5% under the measured ones (in Carrier and Wei, arXiv:cond-mat/0403409), while its gaps are usually too narrow, and its spin splittings have had only one test against measurement (Sakano et al., arXiv:1205.3005)."}, "notes": ["The bands, and so the gap, were made self-consistent with spin–orbit coupling, with no atom moved.", "The crystal has an inversion, which with time reversal keeps every level twofold, so no band's spins are split.", "r²SCAN puts lutetium's filled 4f level too high, so it may form the valence top here or mix into it, where a real crystal's doesn't.", "The remaining notes are on the crystal's structure and ground state.", "The gap in r²SCAN is typically 20 to 30% too narrow, by our tests."], "caution": "The crystal's structure or ground state is in some doubt; see the notes after the results.", "values": {"r²SCAN_gap_without_the_coupling_eV": 4.4, "r²SCAN_gap_with_the_coupling_eV": 4.34, "valence_top_at": "L", "conduction_bottom_at": "Γ", "valence_spin_splitting_meV": 0, "valence_spin_splitting_coefficient_α_eV_Å": 0, "conduction_spin_splitting_meV": 0, "conduction_spin_splitting_coefficient_α_eV_Å": 0}, "structure": {"cell": {"a": 8.365}, "sites": [["Ba", "8c", 0.25, 0.25, 0.25], ["Lu", "4a", 0, 0, 0], ["Sb", "4b", 0.5, 0.5, 0.5], ["O", "24e", 0.2617, 0, 0]], "relaxed_in": "r²SCAN", "starting_structure": "a calculated one from the Materials Project"}, "ground_state": {"method": "r²SCAN", "program": "dft", "energy_above_hull_meV_per_atom": 0, "magnetic_order": "none"}, "notes_on_the_results": {"notes": ["Without the coupling, the valence edge at Γ is a threefold level. With it, the second pair of levels there lies under 1 meV lower than the first, and the third 18 meV lower. The closest fit to one threefold level has a split-off energy of 18 meV. That doesn't count as a value, since without the coupling another level lies only 235 meV beyond it, and may be among those pairs.", "Without the coupling, the conduction edge isn't a threefold level that lies clear of the other bands, so it gets no split-off energy.", "The remaining notes are on the crystal's structure and ground state.", "Learned potentials relaxed some other structures of this formula and put them higher, and DFT didn't calculate them, so one may still be lower."]}, "run_times": {"this_property": ["r²SCAN+SOC single point with band energies (10 atoms, 4×4×4 k-mesh, with a search for the band edges over many further k-points): 11 s on 16 vCPUs (AMD EPYC)."]}}